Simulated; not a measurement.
{"defect": "interstitial O", "place": "3.8 Å into the Ge from interface 1, Ge(001) under GeO₂", "stack": "GeO₂ on Ge(001)", "series": ["interstitial O in a stack of GeO₂ on Ge(001), by its depth at interface 1, Ge(001) under GeO₂"], "model": "The clean cell has 193 atoms and is 11.4 × 11.4 Å in the plane. It repeats 18 Å of Ge and 11 Å of amorphous GeO₂, with no vacuum. In the plane the Ge has r²SCAN's lattice constant (a = 5.677 Å). The film is one small, fully bonded network of about 3.6 g/cm³, which stands in for the glass. The channel's atoms with one, two and three bonds to O number 4, 4 and 0 at interface 1, and 1, 4 and 3 at interface 2. The cell is one of 48 networks that were annealed by switching bonds under a model of springs, with six H atoms on chosen sorts of site. The learned potential PET-MAD relaxed the lowest, and r²SCAN chose among eight for a low energy, a clean gap, a small field in the channel and a usual density. The cell was aged until 47 anneals and pushes with PET-MAD proposed nothing that r²SCAN put 0.01 eV lower. r²SCAN then relaxed its atoms and its period. A real interface has many local structures, and this is only one.", "method": "Plane-wave PAW DFT in our DFT code, with waves that fade out about a cutoff of 510 eV and end at 561, the one k-point (¼, ¼, ¼) and 0.01 eV of Gaussian smearing. The meta-GGA r²SCAN and the screened hybrid HSE06 each relaxed all the atoms, at a fixed lattice. The learned potential PET-MAD, which knows no charge, relaxed 68 starts near this site and proposed 27 forms. Rough neutral single points, and then the relaxed states' orbitals, suggested which charges could be stable with the Fermi level between about -0.2 and 1.2 eV on HSE06's scale below. No charge past ±4 was tried, nor past ±2 in a cell that differs from the clean one only by an O atom or an added H. r²SCAN relaxed the likeliest forms, and some that were built by rule, with the charge +1, 0, −1 or −2. In each charge that it held, it also relaxed any new form among the lowest two that another learned potential found from those forms and 32 or more distortions. That search had two rounds, whose starts and forms are counted together, repeats included. The second had more and other distortions, and handed up to twice as many forms to r²SCAN. HSE06 relaxed the lowest of them and further starts, with the charge +1, 0, −1 or −2. Each charge's lowest state was then solved again, in every functional, with a free spin and a search for lower electronic states. A charge counts only if it stays at the defect. Its periodic images are removed by this study's own solution of Komsa and Pasquarello's model, with a Gaussian charge and a fitted dipole between layers of calculated permittivity, lined up at the far atoms. As a check, HSE06 relaxed each state again in a cell of twice the area, without that search. A layer's band edges are calculated apart, in the same functional on a k-mesh, and lined up by the potential at its inner atoms. They are the bulk material's, and lack a thin layer's confinement, though a monolayer's are those of the lone sheet. A crystal's have r²SCAN's shift from spin–orbit coupling, which nothing else has, and a glass's lie in the tails of its bands. No energy has vibrations or temperature.", "known_errors": "Against 10 measured levels of dangling bonds at Si and SiC under SiO₂, HSE06 was 0.58 eV off on average (28% of the gap). That failed our check, as it did no better between like cases than predicting no change. On Si its +1/0 levels were on average 0.31 eV too low (28%), and its 0/−1 levels 0.13 eV too high (12%). On SiC those of a C adatom over a second-layer C, which may not be the measured centre, were 2.01 eV too high (62%). Against 46 measured levels of main-group defects in bulk crystals, placed in the middle of such stacks' channels, HSE06 gave a value for 43, and was 0.13 eV off on average (7% of the gap). That missed our marks, but beat predicting no change between like cases. Against 24 measured levels of transition metals placed likewise, HSE06 was 0.18 eV off on average (13% of the gap). That passed our check. Against 9 measured levels in insulators, which are less surely assigned, HSE06 gave a value for 7, and was 0.54 eV off on average (8% of the insulator's calculated gap), mostly too low. That missed our marks, but beat predicting no change between like cases. Against 36 measured valence offsets at insulators, HSE06 was 0.73 eV off on average (36% of their size), mostly too low. That missed our marks, but beat predicting no change between like cases. HSE06's isotropic hyperfine couplings were a median of 22% from 9 measured ones. That missed our marks, but beat predicting no change between like cases. This stack's HSE06 barrier for holes from Ge into amorphous GeO₂, as a mean over its interfaces, is 0.64 eV (16%) under the median of 3 laboratories' measurements, which span 0.9 eV. A 4×4 k-mesh moved r²SCAN's formation energies of seven defects by up to 0.03 eV (about 1%) in a stack on Si that is 12 Å wide, and a Si vacancy's by 0.18 eV (about 5%) in one of 11 Å. The search for forms had one round unless the method says two, and it can miss a lower one, above all in a glass. After one round, a harder search put some charge over 0.1 eV lower in r²SCAN in 18 of 70 random defects, by 0.55 eV on average (19% of those formation energies) and up to 1.3. After two, a third round did so in 8 of 50 others, by 0.47 eV on average (23% of those formation energies) and up to 1.0. A state with fewer than two unpaired electrons had our DFT code's light search for lower electronic states, and its standard one lowered none of 180 such states. In 139 defects, VASP's r²SCAN levels on the same structures differed by 0.02 eV on average (0.8% of the first layer's HSE06 gap).", "notes": ["A cell of twice the area moves HSE06's energy of charge 0 by +0.21 eV, so the values aren't converged to better than that.", "None of the other charges that were tried gave HSE06 a deep level in that range. This cell can't show a shallow level."], "conventions": "Edges, levels and orbitals count from each functional's own valence edge of Ge, where that layer comes nearest to the defect. A formation energy has the Fermi level there, and exchanges atoms with O₂ molecules. Atoms keep their numbers in the clean stack. The near atoms' places count from the defect's centre, with z across the layers. Each is at its periodic image nearest that, so a bond may cross the cell's edge. An IAO charge is an atom's charge in our DFT code's intrinsic atomic orbitals.", "band_edges_eV": {"HSE06": {"Ge": {"valence": 0.0, "conduction": 0.67}, "amorphous GeO₂": {"valence": -3.54, "conduction": 1.65}}, "HISS": {"Ge": {"valence": 0.0, "conduction": 0.93}, "amorphous GeO₂": {"valence": -4.04, "conduction": 2.24}}, "TASK": {"Ge": {"valence": 0.0, "conduction": 0.73}, "amorphous GeO₂": {"valence": -3.12, "conduction": 2.11}}, "r²SCAN": {"Ge": {"valence": 0.0, "conduction": 0.26}, "amorphous GeO₂": {"valence": -2.87, "conduction": 1.07}}, "G₀W₀ from HSE06, in the bulk crystal, on HSE06's scale, with no like correction to the defect's levels": {"known_error": "G₀W₀'s edges aren't shown to be better than the hybrids'.", "Ge": {"valence": -0.51, "conduction": 0.27}}}, "lowest held charges as the Fermi level rises through the gap of Ge": {"HSE06": ["0"], "HISS": ["0"], "TASK": ["0"], "r²SCAN": ["0"]}, "charge_states": [{"charge": "0", "in_HSE06": {"net_spin_moment_mu_B": 0, "atoms": [{"atom": "O194", "bonds_angstrom": {"Ge68": 1.768, "Ge74": 1.772}, "bond_angles_degrees": [143.3], "iao_charge": -0.83}, {"atom": "Ge68", "bonds_angstrom": {"O194": 1.768, "Ge79": 2.413, "Ge60": 2.436, "Ge61": 2.45}, "bond_angles_degrees": [85.1, 109.3, 111.3, 115.3, 115.6, 117.6], "iao_charge": 0.46, "iao_charge_in_the_clean_stack": 0.01}, {"atom": "Ge74", "bonds_angstrom": {"O194": 1.772, "Ge82": 2.457, "Ge65": 2.463, "Ge83": 2.469}, "bond_angles_degrees": [90.9, 96.9, 111.2, 116.3, 116.9, 118.4], "iao_charge": 0.45, "iao_charge_in_the_clean_stack": 0.0}], "new_bonds_angstrom": {"Ge68–O194": 1.77, "Ge74–O194": 1.77}, "broken_bonds_angstrom": {"Ge68–Ge74": 3.36}, "largest_move_of_a_host_atom_angstrom": {"within 5 Å": 0.46, "beyond": 0.21}, "included_correction_for_periodic_images_eV": 0.0, "near_atoms_angstrom": {"O194": [0.0, 0.0, 0.0], "Ge68": [0.81, -0.62, -1.44], "Ge74": [-1.05, 1.3, 0.59], "Ge79": [2.09, -1.96, 0.1], "Ge83": [-2.4, -0.32, 1.88], "Ge82": [0.69, 2.57, 1.78], "Ge60": [-0.8, -1.83, -2.82], "Ge65": [-2.2, 2.44, -1.26], "Ge84": [0.45, -3.11, 1.6], "Ge61": [2.02, 1.06, -2.76], "Ge87": [3.44, -0.34, 1.29], "Ge93": [2.17, 0.95, 2.88], "Ge92": [-0.89, -1.73, 3.29], "Ge75": [-3.57, -1.75, 0.18], "Ge67": [-2.22, -3.15, -1.33], "Ge77": [2.02, 3.9, 0.16], "Ge69": [3.39, 2.56, -1.4]}}, "change of HSE06's formation energy in a cell of twice the area, eV": 0.21, "higher_forms_without_the_electronic_search": {"r²SCAN": [{"eV_higher": 0.22, "net_spin_moment_mu_B": 0, "new_bonds_angstrom": {"Ge69–O194": 1.77, "Ge77–O194": 1.77}, "broken_bonds_angstrom": {"Ge69–Ge77": 3.34}}, {"eV_higher": 0.47, "net_spin_moment_mu_B": 0, "new_bonds_angstrom": {"Ge77–O194": 1.77, "Ge82–O194": 1.79}, "broken_bonds_angstrom": {"Ge77–Ge82": 3.33}}, {"eV_higher": 1.56, "net_spin_moment_mu_B": 0, "new_bonds_angstrom": {"Ge74–O194": 2.0, "Ge77–O194": 1.98, "Ge82–Ge83": 2.58, "Ge82–O194": 1.95}, "broken_bonds_angstrom": {"Ge74–Ge82": 3.05, "Ge75–Ge83": 3.46, "Ge77–Ge82": 3.39}}]}}], "to_add_to_HSE06's_formation_energies_eV": {"with O from amorphous GeO₂ that is in equilibrium with the element Ge": 2.42}, "HSE06's levels beyond that range, without the electronic search, eV": {"0/−1": 2.37, "0/−2": 1.49}, "charges_tried_and_not_held": {"HSE06": {"+1": "a hole lay in the stack's own filled states, wholly or in part"}, "r²SCAN": {"+1": "a hole lay in the stack's own filled states, wholly or in part"}}, "agreement_of_the_functionals": {"formation_energies_of_one_sign": "1 of 1"}, "run_times": ["r²SCAN relaxation in our DFT code, 12 runs (193 to 194 atoms): 119 to 540 s each on 16 vCPUs (AMD EPYC, Intel Xeon).", "search of the defect's forms with the learned potential PET-MAD, 2 runs (194 atoms): 229 to 450 s each on 16 vCPUs (AMD EPYC).", "r²SCAN single point with a search for lower states in our DFT code, 3 runs (193 to 194 atoms): 159 to 315 s each on 16 vCPUs (AMD EPYC, Intel Xeon 6975P-C).", "r²SCAN rough single points on the proposed forms in our DFT code, 8 runs (194 atoms): 61 to 242 s each on 16 vCPUs (AMD EPYC 9755, Intel Xeon, Intel Xeon 6975P-C).", "relaxations with a learned potential, and not DFT, 5 runs (194 atoms): 3 to 9 s each on one shared H100.", "r²SCAN relaxation in our DFT code, 14 runs (193 to 194 atoms): 12 to 29 s each on one H100.", "r²SCAN single point with a search for lower states in our DFT code (194 atoms): 18 s on one H100.", "HSE06 relaxation in our DFT code (193 atoms): 317 s on 32 vCPUs (AMD EPYC).", "HSE06 single point with a search for lower states in our DFT code (193 atoms): 48 s on one H200.", "HSE06 relaxation in our DFT code, 6 runs (194 to 387 atoms): 16 to 51 s each on one H100.", "HSE06 single point with a search for lower states in our DFT code (194 atoms): 45 s on one H100.", "HISS single point with a search for lower states in our DFT code (194 atoms): 65 s on one H100.", "HISS single point with a search for lower states in our DFT code (193 atoms): 60 s on one H200.", "TASK single point with a search for lower states in our DFT code (194 atoms): 15 s on one H100.", "TASK single point with a search for lower states in our DFT code (193 atoms): 150 s on 16 vCPUs (AMD EPYC).", "HSE06 relaxation in our DFT code (386 atoms): 55 s on one H200."]}